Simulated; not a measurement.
{"formula": "YNiGe3", "space_group": "Cmmm", "property": "sound speeds, the Debye temperature, and rough estimates of the thermal conductivity", "method": {"name": "Christoffel's equation for sound, starting from the crystal as relaxed in BEEF-vdW", "program": "VASP 6.6.1", "in_general": "The elastic constants, from strained cells in the ground state's own method, give the speeds and the Debye temperature. Cahill's model gives the conductivity of a glass, and Slack's formula a rough one for the crystal, with no scattering calculated and the anharmonicity guessed from Poisson's ratio. In our test on 51 measured crystals, with r²SCAN's elastic constants, Slack's was typically off by a factor of 2.6, either way. The ground state's own program gives the stresses. Our own scripts fit the elastic constants to them, and apply the published formulas."}, "values": {"longitudinal_sound_speed_of_a_polycrystal_in_km/s": null, "shear_sound_speed_of_a_polycrystal_in_km/s": null, "Debye_mean_of_the_sound_speeds_in_km/s": null, "highest_sound_speed_in_any_direction_in_km/s": null, "lowest_sound_speed_in_any_direction_in_km/s": null, "acoustic_impedance_of_a_polycrystal_in_MRayl": null, "Debye_temperature_from_the_elastic_constants_in_K": null, "least_lattice_thermal_conductivity_at_300_K_by_Cahill's_model_in_W/(m_K)": null, "lattice_thermal_conductivity_at_300_K_by_Slack's_formula_in_W/(m_K)": null}, "structure": {"cell": {"a": 4.136, "b": 21.817, "c": 4.116}, "sites": [["Y", "4i", 0, 0.1691, 0], ["Ni", "4j", 0, 0.3891, 0.5], ["Ge", "4i", 0, 0.4426, 0], ["Ge", "4j", 0, 0.0576, 0.5], ["Ge", "4j", 0, 0.2832, 0.5]], "relaxed_in": "BEEF-vdW", "starting_structure": "a calculated one from the Materials Project"}, "notes_on_the_results": {"notes": ["Sound, from the elastic constants by VASP's BEEF-vdW: not settled, since a strained cell's calculation failed."]}, "run_times": {"this_calculation": ["The learned potential PET-OMat, finite-difference Hessian to precondition DFT's relaxation, 5 runs (10 atoms): 10 to 11 s each on 4 vCPUs (AMD EPYC), summing to 53 s.", "VASP, BEEF-vdW relaxation in a fixed cell for the elastic constants, 4 runs (10 atoms, 14×14×14 k-mesh): from 3.4 h (4 steps) to 4.9 h (8 steps) on 16 vCPUs, summing to 17 h.", "VASP, BEEF-vdW relaxation in a fixed cell for the elastic constants, unfinished (10 atoms, 14×14×14 k-mesh): 6.0 h on 16 vCPUs (AMD EPYC).", "Together these used 367 vCPU-hours."]}}